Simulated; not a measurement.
{"material": "C49-TiSi₂ on InAs(001)", "family": "semiconductors under one contact", "design": {"semiconductor": "InAs", "face": "(001)", "contact": "C49-TiSi2"}, "name": "C49-TiSi₂ on InAs(001)", "semiconductor": "InAs", "semiconductor_face": "(001)", "contact": "C49-TiSi2", "contact_structure": "C49", "contact_space_group": "Cmcm", "spin": "none, so any magnetic order is left out", "terminating_element": null, "segregated_element": null, "method": "Periodic cells of alternating semiconductor and contact, each with two interfaces and its own orientation of the contact, which takes the strain. The learned potential PET-MAD chose each cell's endings and arrangement. Our DFT code then relaxed all but the semiconductor's middle in r²SCAN (PAW, 480 eV). A barrier joins r²SCAN's Fermi level to the bulk's HSE06 band edges through the electrostatic potential in that middle, with spin–orbit coupling in the valence edge. It and the interface energy are means of the cell's two interfaces. The interface energy is against the bulk semiconductor and the strained contact, whose strain energy is the learned potential's, at the chemical potentials given, which are in the middle of any range that is left free, and against the pure element for any added atoms. That with no reservoir has each cell at the potentials that favour it least, of those that the two crystals allow. A relaxation has settled once its forces are under 0.12 eV/Å and the next step promises under 0.03 eV, or once they are under 0.35 eV/Å and two steps have gained under 0.03 eV.", "check_against_measurements": {"summary": "The calculated electron barriers were compared with 84 published values, for cleanly laid metals and a few silicides on 16 semiconductors, and their difference between two semiconductors under one contact was 0.42 eV off (root mean square), or 0.38 eV without two partly finished cases. Diamond, SiC, GaN and ZnO were then set aside, as their barriers had been 0.6 to 1.2 eV off in separate checks of changing the contact, and on the other eleven it was 0.30 eV off, against 0.58 eV for predicting none, with barriers that were 0.16 eV too low on average, and nearly 0.4 eV on ZnS, ZnTe and CdTe. The difference between two contacts on one III–V crystal was worse than predicting none, and so was that between two nitrides or other such compounds on Si or Ge. On Ge, counting a later comparison, six of the seven contacts that were calculated under 0.35 eV measure 0.49 to 0.60. The ordered alloys, InAs, GaSb, AlSb, AlP, BP, BAs, BeTe, CdSe, the polar faces of CdS, compound contacts on any of these but Si and Ge, hole barriers, interface energies and the effect of changing the face are unchecked.", "properties": {"electron barrier": {"bar": "missed, with an error in a change of 0.42 eV, against a bar of 0.40 and 1.50 for predicting no change, once two partly finished cases are counted", "least_change_taken_as_resolved": "0.45 eV"}}, "failed": {"a barrier's change between two contacts on one III–V crystal": "an error in a change of 0.22 eV, against a bar of 0.40 and 0.17 for predicting no change", "a barrier's change between two nitrides or other such compounds on Si or Ge": "an error in a change of 0.36 eV, against a bar of 0.40 and 0.26 for predicting no change"}}, "notes": ["with one cell, the barrier is that of the arrangement found, and another search could give a different one", "arsenic's chemical potential is against its layers as r²SCAN relaxed them, which lie much further apart than in grey arsenic", "every interface is clean and at 0 K; the search lets the outer 3 to 4 Å of each crystal mix, which for a reactive metal can take up most or all of the contact, as that may be only 11 Å thick", "the search is short and can miss the lowest arrangement, and the barriers have no image lowering or band bending", "the k-mesh is shifted to leave out the zone's centre, so states at a band's very edge aren't sampled; a negative barrier means that the Fermi level lies in the band, and its size is rough", "VASP supplied the band edges' small steps from the k-mesh to the true extrema, and the spin–orbit shift"], "caution": "Some of these results are doubtful; see the notes after them.", "electron_barrier_eV": -0.33, "hole_barrier_eV": 0.58, "hse06_band_gap_eV": 0.25, "interface_energy_J_per_m2": 0.37, "interface_energy_with_no_reservoir_J_per_m2": 1.24, "values_are": "means over the cells", "cells_without_a_result": 0, "barrier_standard_error_eV": 0.14, "barrier_standard_error_is": "from the 0.14 eV by which such a contact's cells usually scatter", "chemical_potentials_against_the_elements_eV": {"In": -0.39, "As": -0.39, "Ti": -0.83, "Si": -0.41}, "cells": [{"contact_face": "(010)", "contact_strains_percent": [-3.2, -4.2], "area_angstrom2": 93.3, "formula": "As49In40Si80Ti48", "electron_barrier_eV": -0.33, "hole_barrier_eV": 0.58, "interface_energy_J_per_m2": 0.37, "rough_electron_barriers_at_the_semiconductors_upper_and_lower_faces_from_the_field_in_its_middle_eV": [-0.38, -0.27], "k_mesh": [4, 4, 1], "largest_force_eV_per_angstrom": 0.111, "relaxation_settled": true, "thickest_mixed_layer_angstrom": 0.0, "contact_atoms": 128, "contact_atoms_over_3.6_angstrom_from_the_semiconductors": 80, "structure_from_the_learned_potential": {"lattice_angstrom": [[4.319, 8.638, 0.0], [-8.638, 4.319, 0.0], [-0.032, 0.116, 45.382]], "species": ["Si", "Si", "Si", "Si", "Si", "Si", "Si", "Si", "Si", "Si", "Si", "Si", "Si", "Si", "Si", "Si", "Ti", "Ti", "Ti", "Ti", "Ti", "Ti", "Ti", "Ti", "As", "As", "As", "As", "As", "As", "As", "In", "In", "In", "In", "In", "As", "As", "As", "As", "As", "In", "In", "In", "In", "In", "As", "As", "As", "As", "As", "In", "In", "In", "In", "In", "As", "As", "As", "As", "As", "In", "In", "In", "In", "In", "As", "As", "As", "As", "As", "In", "In", "In", "In", "In", "As", "As", "As", "As", "As", "In", "In", "In", "In", "In", "As", "As", "As", "As", "As", "In", "In", "In", "In", "In", "As", "As", "As", "As", "As", "In", "In", "In", "In", "In", "As", "As", "As", "As", "As", "As", "As", "Ti", "Ti", "Ti", "Ti", "Ti", "Ti", "Ti", "Ti", "Si", "Si", "Si", "Si", "Si", "Si", "Si", "Si", "Si", "Si", "Si", "Si", "Si", "Si", "Si", "Si", "Ti", "Ti", "Ti", "Ti", "Ti", "Ti", "Ti", "Ti", "Si", "Si", "Si", "Si", "Si", "Si", "Si", "Si", "Si", "Si", "Si", "Si", "Si", "Si", "Si", "Si", "Ti", "Ti", "Ti", "Ti", "Ti", "Ti", "Ti", "Ti", "Si", "Si", "Si", "Si", "Si", "Si", "Si", "Si", "Si", "Si", "Si", "Si", "Si", "Si", "Si", "Si", "Ti", "Ti", "Ti", "Ti", "Ti", "Ti", "Ti", "Ti", "Si", "Si", "Si", "Si", "Si", "Si", "Si", "Si", "Si", "Si", "Si", "Si", "Si", "Si", "Si", "Si", "Ti", "Ti", "Ti", "Ti", "Ti", "Ti", "Ti", "Ti"], "cartesian_positions_angstrom": [[1.585, 5.792, -16.422], [-5.949, 6.871, -16.416], [0.518, 3.621, -16.415], [-4.882, 9.04, -16.414], [-3.804, 11.2, -16.41], [-7.034, 4.711, -16.409], [2.665, 7.952, -16.411], [-0.563, 1.464, -16.406], [-4.873, 3.634, -16.402], [-2.723, 2.543, -16.4], [0.506, 9.032, -16.399], [-1.642, 10.122, -16.398], [-1.646, 4.711, -16.394], [-2.718, 7.954, -16.39], [-3.785, 5.794, -16.38], [-0.578, 6.871, -16.379], [0.001, 5.22, -14.433], [-4.353, 7.441, -14.421], [-3.267, 4.122, -14.42], [-1.1, 8.541, -14.412], [-5.445, 10.678, -14.401], [2.14, 9.558, -14.397], [-7.555, 6.303, -14.387], [-2.185, 11.745, -14.389], [-6.498, 8.494, -13.647], [-3.293, 9.575, -13.428], [-1.069, 3.116, -13.42], [-4.351, 12.794, -13.401], [-5.275, 5.3, -13.399], [0.904, 7.358, -13.383], [-0.022, 10.659, -13.238], [-2.153, 6.445, -12.012], [-6.895, 6.387, -11.47], [2.605, 6.585, -11.443], [-2.034, 10.691, -11.274], [-2.357, 2.21, -11.245], [-2.23, 4.512, -10.017], [-2.1, 8.402, -10.015], [-6.464, 8.633, -10.027], [-6.521, 4.281, -9.864], [2.199, 8.65, -9.832], [-0.017, 4.357, -8.482], [-4.295, 8.577, -8.467], [-4.313, 4.352, -8.38], [-0.03, 8.586, -8.374], [-8.627, 4.314, -8.265], [0.0, 10.79, -6.905], [-4.322, 6.488, -6.864], [-4.319, 10.723, -6.887], [0.004, 2.222, -6.888], [0.003, 6.443, -6.868], [2.16, 6.478, -5.344], [-2.16, 2.16, -5.344], [-2.16, 6.478, -5.344], [-2.16, 10.797, -5.344], [-6.478, 6.478, -5.344], [2.16, 8.638, -3.818], [-2.16, 4.319, -3.818], [-2.16, 8.638, -3.818], [-6.478, 4.319, -3.818], [2.16, 4.319, -3.818], [-4.319, 8.638, -2.29], [0.0, 0.0, -2.29], [0.0, 4.319, -2.29], [0.0, 8.638, -2.29], [-4.319, 4.319, -2.29], [-4.319, 10.797, -0.764], [0.0, 2.16, -0.764], [0.0, 6.478, -0.764], [-4.319, 2.16, -0.764], [-4.319, 6.478, -0.764], [-2.16, 6.478, 0.764], [-2.16, 10.797, 0.764], [-6.478, 6.478, 0.764], [2.16, 6.478, 0.764], [-2.16, 2.16, 0.764], [-2.16, 8.638, 2.29], [-6.478, 4.319, 2.29], [2.16, 4.319, 2.29], [2.16, 8.638, 2.29], [-2.16, 4.319, 2.29], [0.0, 4.319, 3.818], [0.0, 8.638, 3.818], [-4.319, 4.319, 3.818], [-4.319, 8.638, 3.818], [4.319, 8.638, 3.818], [0.0, 6.478, 5.344], [-4.319, 2.16, 5.344], [-4.319, 6.478, 5.344], [-4.319, 10.797, 5.344], [0.0, 2.16, 5.344], [-6.468, 6.455, 6.866], [2.149, 6.53, 6.873], [-2.138, 2.121, 6.844], [-2.162, 6.488, 6.882], [-2.179, 10.838, 6.833], [-2.15, 4.269, 8.373], [2.147, 4.332, 8.377], [-2.234, 8.705, 8.386], [-6.478, 4.31, 8.449], [2.179, 8.657, 8.488], [-0.064, 9.332, 9.759], [-4.298, 3.556, 9.786], [0.01, 4.077, 9.865], [-4.396, 8.937, 9.918], [-4.281, 12.914, 10.058], [0.738, 2.095, 11.807], [3.217, 6.546, 11.917], [-4.379, 7.495, 12.115], [-3.268, 4.259, 12.144], [-1.028, 8.596, 12.144], [-0.059, 5.391, 12.151], [-2.222, 11.84, 12.223], [-4.332, 12.896, 13.092], [-5.483, 5.363, 13.097], [-3.298, 9.685, 13.114], [2.101, 4.293, 13.119], [-2.214, 6.455, 13.117], [1.04, 7.469, 13.118], [-0.104, 10.801, 13.125], [-1.129, 3.268, 13.143], [2.649, 8.07, 15.078], [0.502, 9.148, 15.079], [-0.614, 1.589, 15.081], [-6.008, 6.99, 15.098], [-2.762, 2.664, 15.099], [-7.09, 4.835, 15.109], [-4.915, 9.147, 15.108], [1.573, 5.903, 15.114], [-3.845, 5.911, 15.109], [0.478, 3.745, 15.115], [-3.834, 11.304, 15.117], [-0.584, 6.986, 15.118], [-4.927, 3.756, 15.117], [-2.749, 8.068, 15.118], [-1.67, 10.225, 15.125], [-1.68, 4.836, 15.132], [1.019, 2.129, 17.136], [-2.22, 11.846, 17.135], [-3.302, 4.294, 17.136], [2.103, 9.686, 17.125], [3.186, 6.444, 17.138], [-4.377, 7.526, 17.128], [-1.132, 8.604, 17.134], [-0.056, 5.369, 17.145], [-1.143, 3.208, 17.765], [4.258, 8.607, 17.765], [-5.462, 5.37, 17.761], [-0.057, 10.767, 17.761], [1.028, 7.529, 17.764], [2.102, 4.286, 17.761], [-3.295, 9.683, 17.769], [-2.218, 6.45, 17.776], [-0.598, 1.589, 19.39], [-3.836, 11.306, 19.39], [-4.915, 3.75, 19.386], [0.485, 9.148, 19.388], [1.566, 5.907, 19.389], [-5.996, 6.988, 19.391], [-2.755, 8.069, 19.398], [-1.676, 4.827, 19.395], [-2.756, 2.669, 20.046], [2.644, 8.068, 20.047], [-7.074, 4.829, 20.046], [-1.674, 10.228, 20.046], [-0.594, 6.988, 20.046], [0.484, 3.748, 20.045], [-4.914, 9.147, 20.047], [-3.836, 5.909, 20.046], [2.103, 9.688, 22.042], [3.183, 6.448, 22.042], [-2.216, 11.848, 22.041], [-1.136, 8.608, 22.041], [-0.056, 5.369, 22.041], [1.024, 2.13, 22.041], [-4.375, 7.528, 22.042], [-3.295, 4.29, 22.042], [-1.136, 3.208, 22.051], [4.262, 8.607, 22.051], [-5.455, 5.368, 22.052], [-0.056, 10.767, 22.052], [1.023, 7.528, 22.052], [2.103, 4.288, 22.052], [-3.295, 9.688, 22.052], [-2.215, 6.448, 22.051], [-0.596, 1.587, 24.047], [-3.836, 11.306, 24.047], [-4.914, 3.748, 24.048], [0.482, 9.146, 24.047], [1.562, 5.906, 24.048], [-5.994, 6.987, 24.048], [-2.755, 8.067, 24.046], [-1.675, 4.827, 24.047], [-2.756, 2.667, 24.708], [2.64, 8.068, 24.704], [-7.074, 4.826, 24.703], [-1.678, 10.227, 24.708], [-0.598, 6.986, 24.711], [0.482, 3.747, 24.707], [-4.915, 9.146, 24.707], [-3.834, 5.907, 24.71], [2.102, 9.683, 26.333], [3.18, 6.449, 26.326], [-2.213, 11.849, 26.332], [-1.14, 8.607, 26.333], [-0.058, 5.364, 26.335], [1.028, 2.126, 26.327], [-4.37, 7.529, 26.334], [-3.29, 4.287, 26.333], [-0.055, 10.766, 26.954], [1.018, 7.529, 26.956], [4.264, 8.607, 26.962], [-3.295, 9.694, 26.959], [-2.213, 6.447, 26.964], [-1.133, 3.2, 26.957], [2.106, 4.286, 26.964], [-5.447, 5.366, 26.958]]}, "structure_relaxed_in_r2scan": {"lattice_angstrom": [[4.319, 8.638, 0.0], [-8.638, 4.319, 0.0], [-0.037, 0.103, 45.474]], "species": ["Si", "Si", "Si", "Si", "Si", "Si", "Si", "Si", "Si", "Si", "Si", "Si", "Si", "Si", "Si", "Si", "Ti", "Ti", "Ti", "Ti", "Ti", "Ti", "Ti", "Ti", "As", "As", "As", "As", "As", "As", "As", "In", "In", "In", "In", "In", "As", "As", "As", "As", "As", "In", "In", "In", "In", "In", "As", "As", "As", "As", "As", "In", "In", "In", "In", "In", "As", "As", "As", "As", "As", "In", "In", "In", "In", "In", "As", "As", "As", "As", "As", "In", "In", "In", "In", "In", "As", "As", "As", "As", "As", "In", "In", "In", "In", "In", "As", "As", "As", "As", "As", "In", "In", "In", "In", "In", "As", "As", "As", "As", "As", "In", "In", "In", "In", "In", "As", "As", "As", "As", "As", "As", "As", "Ti", "Ti", "Ti", "Ti", "Ti", "Ti", "Ti", "Ti", "Si", "Si", "Si", "Si", "Si", "Si", "Si", "Si", "Si", "Si", "Si", "Si", "Si", "Si", "Si", "Si", "Ti", "Ti", "Ti", "Ti", "Ti", "Ti", "Ti", "Ti", "Si", "Si", "Si", "Si", "Si", "Si", "Si", "Si", "Si", "Si", "Si", "Si", "Si", "Si", "Si", "Si", "Ti", "Ti", "Ti", "Ti", "Ti", "Ti", "Ti", "Ti", "Si", "Si", "Si", "Si", "Si", "Si", "Si", "Si", "Si", "Si", "Si", "Si", "Si", "Si", "Si", "Si", "Ti", "Ti", "Ti", "Ti", "Ti", "Ti", "Ti", "Ti", "Si", "Si", "Si", "Si", "Si", "Si", "Si", "Si", "Si", "Si", "Si", "Si", "Si", "Si", "Si", "Si", "Ti", "Ti", "Ti", "Ti", "Ti", "Ti", "Ti", "Ti"], "cartesian_positions_angstrom": [[1.596, 5.805, -16.441], [-5.95, 6.884, -16.439], [0.518, 3.634, -16.437], [-4.872, 9.053, -16.44], [-3.798, 11.212, -16.42], [-7.027, 4.728, -16.416], [2.673, 7.963, -16.424], [-0.553, 1.477, -16.416], [-4.867, 3.647, -16.424], [-2.716, 2.555, -16.428], [0.512, 9.042, -16.424], [-1.637, 10.133, -16.425], [-1.641, 4.726, -16.413], [-2.716, 7.963, -16.409], [-3.788, 5.807, -16.406], [-0.569, 6.882, -16.405], [0.014, 5.231, -14.43], [-4.366, 7.464, -14.431], [-3.276, 4.136, -14.438], [-1.08, 8.552, -14.428], [-5.438, 10.679, -14.417], [2.123, 9.572, -14.396], [-7.549, 6.335, -14.398], [-2.155, 11.756, -14.385], [-6.496, 8.51, -13.592], [-3.249, 9.584, -13.449], [-1.105, 3.121, -13.435], [-4.338, 12.812, -13.44], [-5.268, 5.332, -13.376], [0.934, 7.372, -13.392], [-0.016, 10.669, -13.256], [-2.162, 6.441, -12.036], [-6.975, 6.341, -11.448], [2.652, 6.565, -11.434], [-2.08, 10.718, -11.285], [-2.316, 2.2, -11.24], [-2.222, 4.518, -10.003], [-2.112, 8.407, -10.014], [-6.472, 8.611, -10.012], [-6.523, 4.264, -9.812], [2.196, 8.645, -9.81], [-0.008, 4.36, -8.485], [-4.304, 8.573, -8.478], [-4.306, 4.35, -8.374], [-0.035, 8.586, -8.38], [-8.637, 4.309, -8.247], [0.0, 10.787, -6.886], [-4.322, 6.491, -6.849], [-4.321, 10.716, -6.866], [0.0, 2.224, -6.868], [0.002, 6.446, -6.854], [2.16, 6.478, -5.344], [-2.16, 2.16, -5.344], [-2.16, 6.478, -5.344], [-2.16, 10.797, -5.344], [-6.478, 6.478, -5.344], [2.16, 8.638, -3.818], [-2.16, 4.319, -3.818], [-2.16, 8.638, -3.818], [-6.478, 4.319, -3.818], [2.16, 4.319, -3.818], [-4.319, 8.638, -2.29], [0.0, 0.0, -2.29], [0.0, 4.319, -2.29], [0.0, 8.638, -2.29], [-4.319, 4.319, -2.29], [-4.319, 10.797, -0.764], [0.0, 2.16, -0.764], [0.0, 6.478, -0.764], [-4.319, 2.16, -0.764], [-4.319, 6.478, -0.764], [-2.16, 6.478, 0.764], [-2.16, 10.797, 0.764], [-6.478, 6.478, 0.764], [2.16, 6.478, 0.764], [-2.16, 2.16, 0.764], [-2.16, 8.638, 2.29], [-6.478, 4.319, 2.29], [2.16, 4.319, 2.29], [2.16, 8.638, 2.29], [-2.16, 4.319, 2.29], [0.0, 4.319, 3.818], [0.0, 8.638, 3.818], [-4.319, 4.319, 3.818], [-4.319, 8.638, 3.818], [4.319, 8.638, 3.818], [0.0, 6.478, 5.344], [-4.319, 2.16, 5.344], [-4.319, 6.478, 5.344], [-4.319, 10.797, 5.344], [0.0, 2.16, 5.344], [-6.467, 6.444, 6.867], [2.147, 6.537, 6.878], [-2.138, 2.107, 6.853], [-2.162, 6.479, 6.88], [-2.182, 10.85, 6.846], [-2.136, 4.274, 8.351], [2.152, 4.327, 8.345], [-2.256, 8.689, 8.355], [-6.485, 4.326, 8.45], [2.179, 8.645, 8.488], [-0.085, 9.336, 9.725], [-4.29, 3.542, 9.753], [0.024, 4.049, 9.855], [-4.404, 8.973, 9.912], [-4.28, 12.93, 10.111], [0.807, 2.139, 11.865], [3.221, 6.501, 11.941], [-4.395, 7.516, 12.111], [-3.283, 4.236, 12.13], [-0.988, 8.61, 12.139], [-0.05, 5.386, 12.124], [-2.232, 11.823, 12.14], [-4.313, 12.89, 13.053], [-5.486, 5.355, 13.048], [-3.282, 9.68, 13.083], [2.09, 4.291, 13.115], [-2.21, 6.45, 13.076], [1.047, 7.456, 13.089], [-0.117, 10.81, 13.119], [-1.115, 3.268, 13.106], [2.65, 8.073, 15.049], [0.506, 9.15, 15.071], [-0.606, 1.587, 15.063], [-6.007, 6.988, 15.078], [-2.757, 2.658, 15.077], [-7.083, 4.839, 15.084], [-4.917, 9.149, 15.082], [1.576, 5.904, 15.103], [-3.846, 5.907, 15.08], [0.484, 3.745, 15.104], [-3.831, 11.302, 15.096], [-0.582, 6.987, 15.099], [-4.922, 3.753, 15.107], [-2.749, 8.064, 15.097], [-1.668, 10.223, 15.102], [-1.677, 4.836, 15.113], [1.025, 2.127, 17.135], [-2.215, 11.849, 17.136], [-3.3, 4.293, 17.137], [2.106, 9.687, 17.124], [3.192, 6.446, 17.135], [-4.376, 7.523, 17.127], [-1.131, 8.604, 17.135], [-0.057, 5.372, 17.147], [-1.138, 3.207, 17.764], [4.262, 8.608, 17.755], [-5.456, 5.368, 17.784], [-0.052, 10.768, 17.763], [1.033, 7.53, 17.759], [2.105, 4.288, 17.767], [-3.293, 9.684, 17.757], [-2.218, 6.448, 17.763], [-0.594, 1.588, 19.367], [-3.833, 11.307, 19.363], [-4.912, 3.744, 19.377], [0.488, 9.146, 19.367], [1.565, 5.911, 19.369], [-5.996, 6.992, 19.376], [-2.754, 8.068, 19.365], [-1.676, 4.829, 19.368], [-2.753, 2.668, 20.048], [2.647, 8.067, 20.048], [-7.073, 4.828, 20.048], [-1.674, 10.225, 20.046], [-0.596, 6.988, 20.046], [0.483, 3.75, 20.046], [-4.912, 9.149, 20.045], [-3.835, 5.909, 20.047], [2.105, 9.687, 22.056], [3.185, 6.448, 22.058], [-2.214, 11.846, 22.055], [-1.134, 8.607, 22.057], [-0.055, 5.369, 22.056], [1.025, 2.13, 22.056], [-4.374, 7.528, 22.057], [-3.295, 4.289, 22.058], [-1.136, 3.21, 22.068], [4.265, 8.608, 22.067], [-5.455, 5.369, 22.067], [-0.055, 10.766, 22.068], [1.026, 7.528, 22.067], [2.104, 4.29, 22.067], [-3.293, 9.687, 22.068], [-2.215, 6.448, 22.067], [-0.596, 1.589, 24.079], [-3.832, 11.307, 24.079], [-4.915, 3.749, 24.078], [0.488, 9.148, 24.079], [1.565, 5.907, 24.078], [-5.994, 6.99, 24.078], [-2.754, 8.067, 24.079], [-1.676, 4.831, 24.08], [-2.756, 2.674, 24.758], [2.646, 8.063, 24.755], [-7.074, 4.831, 24.751], [-1.672, 10.222, 24.758], [-0.594, 6.989, 24.762], [0.483, 3.75, 24.757], [-4.913, 9.148, 24.761], [-3.836, 5.908, 24.762], [2.105, 9.685, 26.353], [3.186, 6.45, 26.37], [-2.214, 11.85, 26.353], [-1.136, 8.607, 26.376], [-0.058, 5.366, 26.37], [1.024, 2.127, 26.36], [-4.372, 7.53, 26.371], [-3.294, 4.289, 26.374], [-0.055, 10.766, 26.998], [1.024, 7.526, 26.996], [4.266, 8.609, 27.016], [-3.292, 9.691, 26.998], [-2.215, 6.448, 27.002], [-1.136, 3.205, 26.997], [2.104, 4.288, 26.998], [-5.454, 5.371, 26.998]]}}], "notes_on_the_results": {"notes": ["in cell 1 the two interfaces together are rich in the semiconductor's anions, as the search could choose among a face's endings and add atoms; a real contact with fewer to draw on could have another barrier", "at electron barriers under 0.11 eV the Fermi level is inside r²SCAN's own conduction band, whose electrons may hold the barrier up", "the search could add or remove atoms at the chemical potentials given, as if from a reservoir, and the interface energy includes what that gained; had the two crystals been their only source, with pure elements left over, the same cells would give 1.24 J/m², or less if those elements reacted in turn"]}, "run_times": ["structure search with the learned potential PET-MAD, 2 runs (169 to 217 atoms): 1,094 to 1,246 s each on 16 vCPUs (AMD EPYC).", "r²SCAN relaxation in our DFT code (217 atoms): 267 s on 60 vCPUs (AMD EPYC).", "r²SCAN single point in our DFT code (217 atoms): 939 s on 60 vCPUs (AMD EPYC)."]}